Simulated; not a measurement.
{"series": "on hydroxylated α-Al₂O₃(0001), with 15.3 bridging OH per nm²: SiH₂L₂ binds at O–H and loses L as HL", "what_changes": "the ligand L", "about": "These values are gathered from the members' own records, and the series may have further members that aren't given here. A pair of members is compared in the methods that have both. The methods disagree on it if two put it in opposite orders, each by more than any stated margin, and it's otherwise too close to tell if one is within that margin. Signs are counted likewise. A percentage is null where the mean size is within the margin. Agreement between methods doesn't show that they're right.", "quantities": [{"quantity": "the barrier from the lowest earlier minimum on the surface to the saddle, in eV", "methods_and_checks": ["Plane-wave PAW DFT on slabs in VASP 6.6.1, with no zero-point terms. A learned potential proposed the structures, r²SCAN+rVV10 converged them, and any other method is a single point on those. This sort of step missed our check against measurements. Against 4 measured apparent activation energies, of silanes with silica's OH and of water with Al–CH₃, with zero-point terms added, r²SCAN+rVV10 was off by 0.27 eV on average (31% of their mean size), and too low in 2. On the same structures the error was 0.26 eV (30%) in HSE06-D3(BJ), 0.28 eV (33%) in rev-vdW-DF2, 0.48 eV (56%) in RPBE. Of 5 differences over 0.3 eV between those cases, r²SCAN+rVV10 had the right sign in 3, and was off by 0.45 eV (55%) on average. One reference was measured in supercritical CO₂, and one is our slope through two measured rates. No barrier of a metal precursor, or on a nitride, was checked. As a rough test of energies, one molecule's ligand exchanges in r²SCAN+rVV10 released this share of a whole cycle's measured heat, which includes the film's condensation: 72% for Al₂O₃. These checks, and any counts of repeated searches, are from calculations in our DFT code, another code. On our DFT code's structures for 81 cases, VASP's barriers and energies differed from that code's by a mean 0.016 eV in r²SCAN+rVV10 (1.4% of their mean size), by 0.009 eV or less in HSE06-D3(BJ) and RPBE (under 1%), and by 0.031 eV in rev-vdW-DF2 (3%). In the 38 quickest of 64 cases that were repeated whole, r²SCAN+rVV10's values differed by a median 0.013 eV (1%). But three of those searches ended with another path or site, and had values up to fourfold, or 1.5 eV, apart. RPBE has no dispersion term, so can put a state that dispersion binds, as it does a large adsorbed molecule, far too high. The methods' agreement is therefore also counted without it."], "members": [{"member": "NMe₂", "r²SCAN+rVV10": 0.61, "HSE06-D3(BJ)": 0.59, "rev-vdW-DF2": 0.56, "RPBE": 0.91}, {"member": "SiH₃", "r²SCAN+rVV10": 1.53, "HSE06-D3(BJ)": 1.49, "rev-vdW-DF2": 1.46, "RPBE": 1.94}], "agreement": {"margin": 0.03, "all methods but RPBE": {"on_each_member's_sign": {"agree": 2, "disagree": 0}, "on_each_pair's_order": {"agree": 1, "disagree": 0}}, "all methods": {"on_each_member's_sign": {"agree": 2, "disagree": 0}, "on_each_pair's_order": {"agree": 1, "disagree": 0}}, "HSE06-D3(BJ) against r²SCAN+rVV10": {"on_each_member's_sign": {"agree": 2, "disagree": 0}, "on_each_pair's_order": {"agree": 1, "disagree": 0}, "mean_difference": -0.03, "mean_absolute_difference_as_percent_of_the_mean_size": 2.8, "mean_absolute_difference_in_changes_between_members_as_percent_of_their_mean_size": 2.2}, "rev-vdW-DF2 against r²SCAN+rVV10": {"on_each_member's_sign": {"agree": 2, "disagree": 0}, "on_each_pair's_order": {"agree": 1, "disagree": 0}, "mean_difference": -0.06, "mean_absolute_difference_as_percent_of_the_mean_size": 5.6, "mean_absolute_difference_in_changes_between_members_as_percent_of_their_mean_size": 2.2}, "RPBE against r²SCAN+rVV10": {"on_each_member's_sign": {"agree": 2, "disagree": 0}, "on_each_pair's_order": {"agree": 1, "disagree": 0}, "mean_difference": 0.355, "mean_absolute_difference_as_percent_of_the_mean_size": 33.2, "mean_absolute_difference_in_changes_between_members_as_percent_of_their_mean_size": 12.0}}}, {"quantity": "the largest rise on the whole way from the reactants to the products, any desorption included, in eV", "methods_and_checks": ["Plane-wave PAW DFT on slabs in VASP 6.6.1, with no zero-point terms. A learned potential proposed the structures, r²SCAN+rVV10 converged them, and any other method is a single point on those. This sort of step missed our check against measurements. Against 4 measured apparent activation energies, of silanes with silica's OH and of water with Al–CH₃, with zero-point terms added, r²SCAN+rVV10 was off by 0.27 eV on average (31% of their mean size), and too low in 2. On the same structures the error was 0.26 eV (30%) in HSE06-D3(BJ), 0.28 eV (33%) in rev-vdW-DF2, 0.48 eV (56%) in RPBE. Of 5 differences over 0.3 eV between those cases, r²SCAN+rVV10 had the right sign in 3, and was off by 0.45 eV (55%) on average. One reference was measured in supercritical CO₂, and one is our slope through two measured rates. No barrier of a metal precursor, or on a nitride, was checked. As a rough test of energies, one molecule's ligand exchanges in r²SCAN+rVV10 released this share of a whole cycle's measured heat, which includes the film's condensation: 72% for Al₂O₃. These checks, and any counts of repeated searches, are from calculations in our DFT code, another code. On our DFT code's structures for 81 cases, VASP's barriers and energies differed from that code's by a mean 0.016 eV in r²SCAN+rVV10 (1.4% of their mean size), by 0.009 eV or less in HSE06-D3(BJ) and RPBE (under 1%), and by 0.031 eV in rev-vdW-DF2 (3%). In the 38 quickest of 64 cases that were repeated whole, r²SCAN+rVV10's values differed by a median 0.013 eV (1%). But three of those searches ended with another path or site, and had values up to fourfold, or 1.5 eV, apart. RPBE has no dispersion term, so can put a state that dispersion binds, as it does a large adsorbed molecule, far too high. The methods' agreement is therefore also counted without it."], "members": [{"member": "NMe₂", "r²SCAN+rVV10": 0.67, "HSE06-D3(BJ)": 0.68, "rev-vdW-DF2": 0.65, "RPBE": 1.53}, {"member": "SiH₃", "r²SCAN+rVV10": 1.53, "HSE06-D3(BJ)": 1.49, "rev-vdW-DF2": 1.46, "RPBE": 2.32}], "agreement": {"margin": 0.03, "all methods but RPBE": {"on_each_member's_sign": {"agree": 2, "disagree": 0}, "on_each_pair's_order": {"agree": 1, "disagree": 0}}, "all methods": {"on_each_member's_sign": {"agree": 2, "disagree": 0}, "on_each_pair's_order": {"agree": 1, "disagree": 0}}, "HSE06-D3(BJ) against r²SCAN+rVV10": {"on_each_member's_sign": {"agree": 2, "disagree": 0}, "on_each_pair's_order": {"agree": 1, "disagree": 0}, "mean_difference": -0.015, "mean_absolute_difference_as_percent_of_the_mean_size": 2.3, "mean_absolute_difference_in_changes_between_members_as_percent_of_their_mean_size": 5.8}, "rev-vdW-DF2 against r²SCAN+rVV10": {"on_each_member's_sign": {"agree": 2, "disagree": 0}, "on_each_pair's_order": {"agree": 1, "disagree": 0}, "mean_difference": -0.045, "mean_absolute_difference_as_percent_of_the_mean_size": 4.1, "mean_absolute_difference_in_changes_between_members_as_percent_of_their_mean_size": 5.8}, "RPBE against r²SCAN+rVV10": {"on_each_member's_sign": {"agree": 2, "disagree": 0}, "on_each_pair's_order": {"agree": 1, "disagree": 0}, "mean_difference": 0.825, "mean_absolute_difference_as_percent_of_the_mean_size": 75.0, "mean_absolute_difference_in_changes_between_members_as_percent_of_their_mean_size": 8.1}}}, {"quantity": "the saddle's energy from the gas, in eV", "methods_and_checks": ["Plane-wave PAW DFT on slabs in VASP 6.6.1, with no zero-point terms. A learned potential proposed the structures, r²SCAN+rVV10 converged them, and any other method is a single point on those. This sort of step missed our check against measurements. Against 4 measured apparent activation energies, of silanes with silica's OH and of water with Al–CH₃, with zero-point terms added, r²SCAN+rVV10 was off by 0.27 eV on average (31% of their mean size), and too low in 2. On the same structures the error was 0.26 eV (30%) in HSE06-D3(BJ), 0.28 eV (33%) in rev-vdW-DF2, 0.48 eV (56%) in RPBE. Of 5 differences over 0.3 eV between those cases, r²SCAN+rVV10 had the right sign in 3, and was off by 0.45 eV (55%) on average. One reference was measured in supercritical CO₂, and one is our slope through two measured rates. No barrier of a metal precursor, or on a nitride, was checked. As a rough test of energies, one molecule's ligand exchanges in r²SCAN+rVV10 released this share of a whole cycle's measured heat, which includes the film's condensation: 72% for Al₂O₃. These checks, and any counts of repeated searches, are from calculations in our DFT code, another code. On our DFT code's structures for 81 cases, VASP's barriers and energies differed from that code's by a mean 0.016 eV in r²SCAN+rVV10 (1.4% of their mean size), by 0.009 eV or less in HSE06-D3(BJ) and RPBE (under 1%), and by 0.031 eV in rev-vdW-DF2 (3%). In the 38 quickest of 64 cases that were repeated whole, r²SCAN+rVV10's values differed by a median 0.013 eV (1%). But three of those searches ended with another path or site, and had values up to fourfold, or 1.5 eV, apart. RPBE has no dispersion term, so can put a state that dispersion binds, as it does a large adsorbed molecule, far too high. The methods' agreement is therefore also counted without it."], "members": [{"member": "NMe₂", "r²SCAN+rVV10": -0.07, "HSE06-D3(BJ)": -0.16, "rev-vdW-DF2": -0.07, "RPBE": 1.53}, {"member": "SiH₃", "r²SCAN+rVV10": 0.99, "HSE06-D3(BJ)": 0.79, "rev-vdW-DF2": 0.96, "RPBE": 2.32}], "agreement": {"margin": 0.03, "all methods but RPBE": {"on_each_member's_sign": {"agree": 2, "disagree": 0}, "on_each_pair's_order": {"agree": 1, "disagree": 0}}, "all methods": {"on_each_member's_sign": {"agree": 1, "disagree": 1}, "on_each_pair's_order": {"agree": 1, "disagree": 0}}, "HSE06-D3(BJ) against r²SCAN+rVV10": {"on_each_member's_sign": {"agree": 2, "disagree": 0}, "on_each_pair's_order": {"agree": 1, "disagree": 0}, "mean_difference": -0.145, "mean_absolute_difference_as_percent_of_the_mean_size": 27.4, "mean_absolute_difference_in_changes_between_members_as_percent_of_their_mean_size": 10.4}, "rev-vdW-DF2 against r²SCAN+rVV10": {"on_each_member's_sign": {"agree": 2, "disagree": 0}, "on_each_pair's_order": {"agree": 1, "disagree": 0}, "mean_difference": -0.015, "mean_absolute_difference_as_percent_of_the_mean_size": 2.8, "mean_absolute_difference_in_changes_between_members_as_percent_of_their_mean_size": 2.8}, "RPBE against r²SCAN+rVV10": {"on_each_member's_sign": {"agree": 1, "disagree": 1}, "on_each_pair's_order": {"agree": 1, "disagree": 0}, "mean_difference": 1.46, "mean_absolute_difference_as_percent_of_the_mean_size": 276.4, "mean_absolute_difference_in_changes_between_members_as_percent_of_their_mean_size": 25.5}}}, {"quantity": "the adsorption energy, in eV", "methods_and_checks": ["Plane-wave PAW DFT on slabs in VASP 6.6.1, with no zero-point terms. A learned potential proposed the structures, r²SCAN+rVV10 converged them, and any other method is a single point on those. This sort of step missed our check against measurements. Against 4 measured apparent activation energies, of silanes with silica's OH and of water with Al–CH₃, with zero-point terms added, r²SCAN+rVV10 was off by 0.27 eV on average (31% of their mean size), and too low in 2. On the same structures the error was 0.26 eV (30%) in HSE06-D3(BJ), 0.28 eV (33%) in rev-vdW-DF2, 0.48 eV (56%) in RPBE. Of 5 differences over 0.3 eV between those cases, r²SCAN+rVV10 had the right sign in 3, and was off by 0.45 eV (55%) on average. One reference was measured in supercritical CO₂, and one is our slope through two measured rates. No barrier of a metal precursor, or on a nitride, was checked. As a rough test of energies, one molecule's ligand exchanges in r²SCAN+rVV10 released this share of a whole cycle's measured heat, which includes the film's condensation: 72% for Al₂O₃. These checks, and any counts of repeated searches, are from calculations in our DFT code, another code. On our DFT code's structures for 81 cases, VASP's barriers and energies differed from that code's by a mean 0.016 eV in r²SCAN+rVV10 (1.4% of their mean size), by 0.009 eV or less in HSE06-D3(BJ) and RPBE (under 1%), and by 0.031 eV in rev-vdW-DF2 (3%). In the 38 quickest of 64 cases that were repeated whole, r²SCAN+rVV10's values differed by a median 0.013 eV (1%). But three of those searches ended with another path or site, and had values up to fourfold, or 1.5 eV, apart. RPBE has no dispersion term, so can put a state that dispersion binds, as it does a large adsorbed molecule, far too high. The methods' agreement is therefore also counted without it."], "members": [{"member": "NMe₂", "r²SCAN+rVV10": -0.68, "HSE06-D3(BJ)": -0.75, "rev-vdW-DF2": -0.63, "RPBE": 0.62}, {"member": "SiH₃", "r²SCAN+rVV10": -0.54, "HSE06-D3(BJ)": -0.71, "rev-vdW-DF2": -0.5, "RPBE": 0.38}], "agreement": {"margin": 0.03, "all methods but RPBE": {"on_each_member's_sign": {"agree": 2, "disagree": 0}, "on_each_pair's_order": {"agree": 1, "disagree": 0}}, "all methods": {"on_each_member's_sign": {"agree": 0, "disagree": 2}, "on_each_pair's_order": {"agree": 0, "disagree": 1}}, "HSE06-D3(BJ) against r²SCAN+rVV10": {"on_each_member's_sign": {"agree": 2, "disagree": 0}, "on_each_pair's_order": {"agree": 1, "disagree": 0}, "mean_difference": -0.12, "mean_absolute_difference_as_percent_of_the_mean_size": 19.7, "mean_absolute_difference_in_changes_between_members_as_percent_of_their_mean_size": 71.4}, "rev-vdW-DF2 against r²SCAN+rVV10": {"on_each_member's_sign": {"agree": 2, "disagree": 0}, "on_each_pair's_order": {"agree": 1, "disagree": 0}, "mean_difference": 0.045, "mean_absolute_difference_as_percent_of_the_mean_size": 7.4, "mean_absolute_difference_in_changes_between_members_as_percent_of_their_mean_size": 7.1}, "RPBE against r²SCAN+rVV10": {"on_each_member's_sign": {"agree": 0, "disagree": 2}, "on_each_pair's_order": {"agree": 0, "disagree": 1}, "mean_difference": 1.11, "mean_absolute_difference_as_percent_of_the_mean_size": 182.0, "mean_absolute_difference_in_changes_between_members_as_percent_of_their_mean_size": 271.4}}}, {"quantity": "the reaction energy, in eV", "methods_and_checks": ["Plane-wave PAW DFT on slabs in VASP 6.6.1, with no zero-point terms. A learned potential proposed the structures, r²SCAN+rVV10 converged them, and any other method is a single point on those. This sort of step missed our check against measurements. Against 4 measured apparent activation energies, of silanes with silica's OH and of water with Al–CH₃, with zero-point terms added, r²SCAN+rVV10 was off by 0.27 eV on average (31% of their mean size), and too low in 2. On the same structures the error was 0.26 eV (30%) in HSE06-D3(BJ), 0.28 eV (33%) in rev-vdW-DF2, 0.48 eV (56%) in RPBE. Of 5 differences over 0.3 eV between those cases, r²SCAN+rVV10 had the right sign in 3, and was off by 0.45 eV (55%) on average. One reference was measured in supercritical CO₂, and one is our slope through two measured rates. No barrier of a metal precursor, or on a nitride, was checked. As a rough test of energies, one molecule's ligand exchanges in r²SCAN+rVV10 released this share of a whole cycle's measured heat, which includes the film's condensation: 72% for Al₂O₃. These checks, and any counts of repeated searches, are from calculations in our DFT code, another code. On our DFT code's structures for 81 cases, VASP's barriers and energies differed from that code's by a mean 0.016 eV in r²SCAN+rVV10 (1.4% of their mean size), by 0.009 eV or less in HSE06-D3(BJ) and RPBE (under 1%), and by 0.031 eV in rev-vdW-DF2 (3%). In the 38 quickest of 64 cases that were repeated whole, r²SCAN+rVV10's values differed by a median 0.013 eV (1%). But three of those searches ended with another path or site, and had values up to fourfold, or 1.5 eV, apart. RPBE has no dispersion term, so can put a state that dispersion binds, as it does a large adsorbed molecule, far too high. The methods' agreement is therefore also counted without it."], "members": [{"member": "NMe₂", "r²SCAN+rVV10": -0.97, "HSE06-D3(BJ)": -1.07, "rev-vdW-DF2": -0.91, "RPBE": -0.2}, {"member": "SiH₃", "r²SCAN+rVV10": -1.17, "HSE06-D3(BJ)": -1.22, "rev-vdW-DF2": -1.11, "RPBE": -0.27}], "agreement": {"margin": 0.03, "all methods but RPBE": {"on_each_member's_sign": {"agree": 2, "disagree": 0}, "on_each_pair's_order": {"agree": 1, "disagree": 0}}, "all methods": {"on_each_member's_sign": {"agree": 2, "disagree": 0}, "on_each_pair's_order": {"agree": 1, "disagree": 0}}, "HSE06-D3(BJ) against r²SCAN+rVV10": {"on_each_member's_sign": {"agree": 2, "disagree": 0}, "on_each_pair's_order": {"agree": 1, "disagree": 0}, "mean_difference": -0.075, "mean_absolute_difference_as_percent_of_the_mean_size": 7.0, "mean_absolute_difference_in_changes_between_members_as_percent_of_their_mean_size": 25.0}, "rev-vdW-DF2 against r²SCAN+rVV10": {"on_each_member's_sign": {"agree": 2, "disagree": 0}, "on_each_pair's_order": {"agree": 1, "disagree": 0}, "mean_difference": 0.06, "mean_absolute_difference_as_percent_of_the_mean_size": 5.6, "mean_absolute_difference_in_changes_between_members_as_percent_of_their_mean_size": 0.0}, "RPBE against r²SCAN+rVV10": {"on_each_member's_sign": {"agree": 2, "disagree": 0}, "on_each_pair's_order": {"agree": 1, "disagree": 0}, "mean_difference": 0.835, "mean_absolute_difference_as_percent_of_the_mean_size": 78.0, "mean_absolute_difference_in_changes_between_members_as_percent_of_their_mean_size": 65.0}}}]}